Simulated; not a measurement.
{"series": "Capture at the (+1/0) level of defects on a site of B in bulk hexagonal BN", "what_changes": "the atom that is put in", "about": "These values are gathered from the members' own records, and the series may have further members that aren't given here. A pair of members is compared in the methods that have both. The methods disagree on it if two put it in opposite orders, each by more than any stated margin, and it's otherwise too close to tell if one is within that margin. Signs are counted likewise. A percentage is null where the mean size is within the margin. Agreement between methods doesn't show that they're right.", "quantities": [{"quantity": "the level above the valence band, in eV", "methods_and_checks": ["DFT, in supercells of 120 to 224 sites, with the screened hybrid HSE06, r²SCAN with 1/ε∞ of exact exchange (DD-r²SCAN), the middle-range hybrid HISS and plain r²SCAN. Each has its own band edges and its own curves, along the line between the two charges' minima. A small v is a vacancy. HSE06's levels passed their lab check, missing 55 measured ones, mostly in Si, Ge and GaN, by 0.13 eV on average (10% of the gap), while HISS's and r²SCAN's failed it. HSE06's differences within a host missed by 0.14 eV, nearly their own mean size, its only three in oxides were about 0.4 eV too shallow, and no gate oxide or silicon nitride was checked."], "members": [{"member": "C_B", "note": "Its own record has further notes.", "HSE06": 3.62, "DD-r²SCAN": 4.17, "HISS": 4.04, "r²SCAN": 3.06}, {"member": "N_B", "note": "Its own record has further notes.", "HSE06": 1.99, "DD-r²SCAN": 2.6, "HISS": 2.43, "r²SCAN": 1.46}, {"member": "Mg_B", "note": "Its own record has further notes. In Mg_B(+1), Mg has left its site. In Mg_B(0), Mg has left its site.", "HSE06": 0.98, "DD-r²SCAN": 1.54, "HISS": 1.26, "r²SCAN": 0.57}, {"member": "Si_B", "note": "Its own record has further notes.", "HSE06": 3.51, "DD-r²SCAN": 4.03, "HISS": 3.99, "r²SCAN": 2.86}], "agreement": {"margin": 0.03, "all methods": {"on_each_member's_sign": {"agree": 4, "disagree": 0}, "on_each_pair's_order": {"agree": 6, "disagree": 0}}, "DD-r²SCAN against HSE06": {"on_each_member's_sign": {"agree": 4, "disagree": 0}, "on_each_pair's_order": {"agree": 6, "disagree": 0}, "mean_difference": 0.56, "mean_absolute_difference_as_percent_of_the_mean_size": 22.2, "mean_absolute_difference_in_changes_between_members_as_percent_of_their_mean_size": 3.0}, "HISS against HSE06": {"on_each_member's_sign": {"agree": 4, "disagree": 0}, "on_each_pair's_order": {"agree": 6, "disagree": 0}, "mean_difference": 0.405, "mean_absolute_difference_as_percent_of_the_mean_size": 16.0, "mean_absolute_difference_in_changes_between_members_as_percent_of_their_mean_size": 6.6}, "r²SCAN against HSE06": {"on_each_member's_sign": {"agree": 4, "disagree": 0}, "on_each_pair's_order": {"agree": 6, "disagree": 0}, "mean_difference": -0.537, "mean_absolute_difference_as_percent_of_the_mean_size": 21.3, "mean_absolute_difference_in_changes_between_members_as_percent_of_their_mean_size": 7.9}}}, {"quantity": "the mean of the two charges' relaxation energies, in eV", "methods_and_checks": ["DFT, in supercells of 120 to 224 sites, with the screened hybrid HSE06, r²SCAN with 1/ε∞ of exact exchange (DD-r²SCAN), the middle-range hybrid HISS and plain r²SCAN. Each has its own band edges and its own curves, along the line between the two charges' minima. A small v is a vacancy. These missed their lab check: 20 in HSE06, mostly in GaN, were too large by 0.17 eV on average (53% of their mean), as an offset and not a factor, though changes within a host were good to 28%."], "members": [{"member": "C_B", "note": "Its own record has further notes.", "HSE06": 0.51, "DD-r²SCAN": 0.64, "HISS": 0.63, "r²SCAN": 0.49}, {"member": "N_B", "note": "Its own record has further notes.", "HSE06": 0.95, "DD-r²SCAN": 1.03, "HISS": 0.99, "r²SCAN": 0.95}, {"member": "Mg_B", "note": "Its own record has further notes. In Mg_B(+1), Mg has left its site. In Mg_B(0), Mg has left its site.", "HSE06": 0.57, "DD-r²SCAN": 0.65, "HISS": 0.68, "r²SCAN": 0.5}, {"member": "Si_B", "note": "Its own record has further notes. DD-r²SCAN's, HISS's and r²SCAN's rest on an extended curve. In HSE06 the relaxation energy of Si_B(0) is from a calculated point that the curves leave out, where the carrier has partly spread.", "HSE06": 1.73, "DD-r²SCAN": 2.26, "HISS": 2.31, "r²SCAN": 2.0}], "agreement": {"margin": 0.03, "all methods": {"on_each_member's_sign": {"agree": 4, "disagree": 0}, "on_each_pair's_order": {"agree": 5, "disagree": 0, "too_close_to_tell": 1}}, "DD-r²SCAN against HSE06": {"on_each_member's_sign": {"agree": 4, "disagree": 0}, "on_each_pair's_order": {"agree": 5, "disagree": 0, "too_close_to_tell": 1}, "mean_difference": 0.205, "mean_absolute_difference_as_percent_of_the_mean_size": 21.8, "mean_absolute_difference_in_changes_between_members_as_percent_of_their_mean_size": 34.7}, "HISS against HSE06": {"on_each_member's_sign": {"agree": 4, "disagree": 0}, "on_each_pair's_order": {"agree": 6, "disagree": 0}, "mean_difference": 0.213, "mean_absolute_difference_as_percent_of_the_mean_size": 22.6, "mean_absolute_difference_in_changes_between_members_as_percent_of_their_mean_size": 40.3}, "r²SCAN against HSE06": {"on_each_member's_sign": {"agree": 4, "disagree": 0}, "on_each_pair's_order": {"agree": 5, "disagree": 0, "too_close_to_tell": 1}, "mean_difference": 0.045, "mean_absolute_difference_as_percent_of_the_mean_size": 9.6, "mean_absolute_difference_in_changes_between_members_as_percent_of_their_mean_size": 25.7}}}, {"quantity": "the classical barrier to capturing an electron, in eV, where the level is in the gap and the curves give one under 2.5", "methods_and_checks": ["DFT, in supercells of 120 to 224 sites, with the screened hybrid HSE06, r²SCAN with 1/ε∞ of exact exchange (DD-r²SCAN), the middle-range hybrid HISS and plain r²SCAN. Each has its own band edges and its own curves, along the line between the two charges' minima. A small v is a vacancy. These missed their lab check: half of 16 in HSE06 were 0.12 to 2.3 eV where the measured activation energy is under 0.09, so a high one doesn't show that the real capture is slow."], "members": [{"member": "C_B", "note": "Its own record has further notes. HSE06's is over 2.5."}, {"member": "N_B", "note": "Its own record has further notes. HSE06's is not found, as the level stops moving."}, {"member": "Mg_B", "note": "Its own record has further notes. In Mg_B(+1), Mg has left its site. In Mg_B(0), Mg has left its site. HSE06's is over 2.5."}, {"member": "Si_B", "note": "Its own record has further notes. HSE06's, HISS's and r²SCAN's rest on an extended curve.", "HSE06": 0.01, "HISS": 0.03, "r²SCAN": 0.02}]}, {"quantity": "the classical barrier to capturing a hole, in eV, where the level is in the gap and the curves give one under 2.5", "methods_and_checks": ["DFT, in supercells of 120 to 224 sites, with the screened hybrid HSE06, r²SCAN with 1/ε∞ of exact exchange (DD-r²SCAN), the middle-range hybrid HISS and plain r²SCAN. Each has its own band edges and its own curves, along the line between the two charges' minima. A small v is a vacancy. These missed their lab check: half of 16 in HSE06 were 0.12 to 2.3 eV where the measured activation energy is under 0.09, so a high one doesn't show that the real capture is slow."], "members": [{"member": "C_B", "note": "Its own record has further notes. HSE06's is over 2.5."}, {"member": "N_B", "note": "Its own record has further notes. r²SCAN's rests on an extended curve.", "r²SCAN": 0.09}, {"member": "Mg_B", "note": "Its own record has further notes. In Mg_B(+1), Mg has left its site. In Mg_B(0), Mg has left its site. DD-r²SCAN's and r²SCAN's rest on an extended curve.", "HSE06": 0.09, "r²SCAN": 0.0}, {"member": "Si_B", "note": "Its own record has further notes. HSE06's is not found, as the level stops moving."}]}]}